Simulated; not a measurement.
{"series": "a molecule that takes the H off one passivated site (at H166, a dangling bond on Si, backed by three N) in a stack of Si₃N₄ on the polar faces of GaN, by the molecule", "what_changes": "the molecule", "about": "These values are gathered from the members' own records, and the series may have further members that aren't given here. A pair of members is compared in the methods that have both. The methods disagree on it if two put it in opposite orders, each by more than any stated margin, and it's otherwise too close to tell if one is within that margin. Signs are counted likewise. A percentage is null where the mean size is within the margin. Agreement between methods doesn't show that they're right.", "quantities": [{"quantity": "the barrier from the start, in eV", "methods_and_checks": [{"for": ["HF"], "about": "Plane-wave PAW DFT, with waves that fade out about a cutoff of 510 eV and end at 561, the one k-point (¼, ¼, ¼) and 0.01 eV of Gaussian smearing. A learned potential proposed each route, and r²SCAN and HSE06 each relaxed its ends and its elastic band, unless a member's note says otherwise. The other hybrids are single points on HSE06's path, and the other functionals on r²SCAN's. Each member has its own lowest route, so the partner atoms can differ, as well as what the series changes. A route has a start and an end. Each is this route's own local minimum, with the reactants or the products side by side, and their lowest form can lie well under it. A site alone was relaxed once from the clean stack's structure, with no search for lower forms. Against 10 measured activation energies of H₂'s reaction with dangling bonds and of the H's loss, with zero-point terms, HSE06 was 0.35 eV off on average (16% of their size). That missed our marks, but beat predicting no change between like cases. The others' mean misses were: HISS 0.36 eV (17%), r²SCAN 0.39 eV (18%). At the Si and Ge of a channel, its barriers counted from H₂ in the gas were on average 0.33 eV too low (21%), and its energies to free an H atom 0.48 eV too high (18%). Some of the measured barriers count from H₂ dissolved in the oxide, which could move that first error by 0.1 eV (6%) either way. Those are all in Si, SiGe, SiC or SiO₂, and no other material's, passivant's or step's energy was checked."}, {"for": ["H₂"], "about": "Plane-wave PAW DFT, with waves that fade out about a cutoff of 510 eV and end at 561, the one k-point (¼, ¼, ¼) and 0.01 eV of Gaussian smearing. A learned potential proposed each route, and r²SCAN and HSE06 each relaxed its ends and its elastic band, unless a member's note says otherwise. The other hybrids are single points on HSE06's path, and the other functionals on r²SCAN's. Each member has its own lowest route, so the partner atoms can differ, as well as what the series changes. A route has a start and an end. Each is this route's own local minimum, with the reactants or the products side by side, and their lowest form can lie well under it. Against 10 measured activation energies of H₂'s reaction with dangling bonds and of the H's loss, with zero-point terms, HSE06 was 0.35 eV off on average (16% of their size). That missed our marks, but beat predicting no change between like cases. The others' mean misses were: HISS 0.36 eV (17%), r²SCAN 0.39 eV (18%). At the Si and Ge of a channel, its barriers counted from H₂ in the gas were on average 0.33 eV too low (21%), and its energies to free an H atom 0.48 eV too high (18%). Some of the measured barriers count from H₂ dissolved in the oxide, which could move that first error by 0.1 eV (6%) either way. Those are all in Si, SiGe, SiC or SiO₂, and no other material's, passivant's or step's energy was checked."}], "members": [{"member": "HF", "HSE06": 1.75, "HISS": 1.88, "r²SCAN": 1.69, "r²SCAN+rVV10": 1.69, "RPBE": 1.58}, {"member": "H₂"}]}, {"quantity": "the reverse barrier, in eV", "methods_and_checks": [{"for": ["HF"], "about": "Plane-wave PAW DFT, with waves that fade out about a cutoff of 510 eV and end at 561, the one k-point (¼, ¼, ¼) and 0.01 eV of Gaussian smearing. A learned potential proposed each route, and r²SCAN and HSE06 each relaxed its ends and its elastic band, unless a member's note says otherwise. The other hybrids are single points on HSE06's path, and the other functionals on r²SCAN's. Each member has its own lowest route, so the partner atoms can differ, as well as what the series changes. A route has a start and an end. Each is this route's own local minimum, with the reactants or the products side by side, and their lowest form can lie well under it. A site alone was relaxed once from the clean stack's structure, with no search for lower forms. Against 10 measured activation energies of H₂'s reaction with dangling bonds and of the H's loss, with zero-point terms, HSE06 was 0.35 eV off on average (16% of their size). That missed our marks, but beat predicting no change between like cases. The others' mean misses were: HISS 0.36 eV (17%), r²SCAN 0.39 eV (18%). At the Si and Ge of a channel, its barriers counted from H₂ in the gas were on average 0.33 eV too low (21%), and its energies to free an H atom 0.48 eV too high (18%). Some of the measured barriers count from H₂ dissolved in the oxide, which could move that first error by 0.1 eV (6%) either way. Those are all in Si, SiGe, SiC or SiO₂, and no other material's, passivant's or step's energy was checked."}, {"for": ["H₂"], "about": "Plane-wave PAW DFT, with waves that fade out about a cutoff of 510 eV and end at 561, the one k-point (¼, ¼, ¼) and 0.01 eV of Gaussian smearing. A learned potential proposed each route, and r²SCAN and HSE06 each relaxed its ends and its elastic band, unless a member's note says otherwise. The other hybrids are single points on HSE06's path, and the other functionals on r²SCAN's. Each member has its own lowest route, so the partner atoms can differ, as well as what the series changes. A route has a start and an end. Each is this route's own local minimum, with the reactants or the products side by side, and their lowest form can lie well under it. Against 10 measured activation energies of H₂'s reaction with dangling bonds and of the H's loss, with zero-point terms, HSE06 was 0.35 eV off on average (16% of their size). That missed our marks, but beat predicting no change between like cases. The others' mean misses were: HISS 0.36 eV (17%), r²SCAN 0.39 eV (18%). At the Si and Ge of a channel, its barriers counted from H₂ in the gas were on average 0.33 eV too low (21%), and its energies to free an H atom 0.48 eV too high (18%). Some of the measured barriers count from H₂ dissolved in the oxide, which could move that first error by 0.1 eV (6%) either way. Those are all in Si, SiGe, SiC or SiO₂, and no other material's, passivant's or step's energy was checked."}], "members": [{"member": "HF", "HSE06": 0.75, "HISS": 0.85, "r²SCAN": 0.7, "r²SCAN+rVV10": 0.68, "RPBE": 0.57}, {"member": "H₂"}]}, {"quantity": "the reaction energy, in eV", "methods_and_checks": [{"for": ["HF"], "about": "Plane-wave PAW DFT, with waves that fade out about a cutoff of 510 eV and end at 561, the one k-point (¼, ¼, ¼) and 0.01 eV of Gaussian smearing. A learned potential proposed each route, and r²SCAN and HSE06 each relaxed its ends and its elastic band, unless a member's note says otherwise. The other hybrids are single points on HSE06's path, and the other functionals on r²SCAN's. Each member has its own lowest route, so the partner atoms can differ, as well as what the series changes. A route has a start and an end. Each is this route's own local minimum, with the reactants or the products side by side, and their lowest form can lie well under it. A site alone was relaxed once from the clean stack's structure, with no search for lower forms. Against 10 measured activation energies of H₂'s reaction with dangling bonds and of the H's loss, with zero-point terms, HSE06 was 0.35 eV off on average (16% of their size). That missed our marks, but beat predicting no change between like cases. The others' mean misses were: HISS 0.36 eV (17%), r²SCAN 0.39 eV (18%). At the Si and Ge of a channel, its barriers counted from H₂ in the gas were on average 0.33 eV too low (21%), and its energies to free an H atom 0.48 eV too high (18%). Some of the measured barriers count from H₂ dissolved in the oxide, which could move that first error by 0.1 eV (6%) either way. Those are all in Si, SiGe, SiC or SiO₂, and no other material's, passivant's or step's energy was checked."}, {"for": ["H₂"], "about": "Plane-wave PAW DFT, with waves that fade out about a cutoff of 510 eV and end at 561, the one k-point (¼, ¼, ¼) and 0.01 eV of Gaussian smearing. A learned potential proposed each route, and r²SCAN and HSE06 each relaxed its ends and its elastic band, unless a member's note says otherwise. The other hybrids are single points on HSE06's path, and the other functionals on r²SCAN's. Each member has its own lowest route, so the partner atoms can differ, as well as what the series changes. A route has a start and an end. Each is this route's own local minimum, with the reactants or the products side by side, and their lowest form can lie well under it. Against 10 measured activation energies of H₂'s reaction with dangling bonds and of the H's loss, with zero-point terms, HSE06 was 0.35 eV off on average (16% of their size). That missed our marks, but beat predicting no change between like cases. The others' mean misses were: HISS 0.36 eV (17%), r²SCAN 0.39 eV (18%). At the Si and Ge of a channel, its barriers counted from H₂ in the gas were on average 0.33 eV too low (21%), and its energies to free an H atom 0.48 eV too high (18%). Some of the measured barriers count from H₂ dissolved in the oxide, which could move that first error by 0.1 eV (6%) either way. Those are all in Si, SiGe, SiC or SiO₂, and no other material's, passivant's or step's energy was checked."}], "members": [{"member": "HF", "HSE06": 1.0, "HISS": 1.03, "r²SCAN": 1.0, "r²SCAN+rVV10": 1.01, "RPBE": 1.0}, {"member": "H₂", "HSE06": 0.0, "HISS": 0.0, "r²SCAN": 0.0, "r²SCAN+rVV10": 0.0, "RPBE": 0.0}], "agreement": {"margin": 0.05, "all methods": {"on_each_member's_sign": {"agree": 1, "disagree": 0, "too_close_to_tell": 1}, "on_each_pair's_order": {"agree": 1, "disagree": 0}}, "HISS against HSE06": {"on_each_member's_sign": {"agree": 1, "disagree": 0, "too_close_to_tell": 1}, "on_each_pair's_order": {"agree": 1, "disagree": 0}, "mean_difference": 0.015, "mean_absolute_difference_as_percent_of_the_mean_size": 3.0, "mean_absolute_difference_in_changes_between_members_as_percent_of_their_mean_size": 3.0}, "r²SCAN against HSE06": {"on_each_member's_sign": {"agree": 1, "disagree": 0, "too_close_to_tell": 1}, "on_each_pair's_order": {"agree": 1, "disagree": 0}, "mean_difference": 0.0, "mean_absolute_difference_as_percent_of_the_mean_size": 0.0, "mean_absolute_difference_in_changes_between_members_as_percent_of_their_mean_size": 0.0}, "r²SCAN+rVV10 against HSE06": {"on_each_member's_sign": {"agree": 1, "disagree": 0, "too_close_to_tell": 1}, "on_each_pair's_order": {"agree": 1, "disagree": 0}, "mean_difference": 0.005, "mean_absolute_difference_as_percent_of_the_mean_size": 1.0, "mean_absolute_difference_in_changes_between_members_as_percent_of_their_mean_size": 1.0}, "RPBE against HSE06": {"on_each_member's_sign": {"agree": 1, "disagree": 0, "too_close_to_tell": 1}, "on_each_pair's_order": {"agree": 1, "disagree": 0}, "mean_difference": 0.0, "mean_absolute_difference_as_percent_of_the_mean_size": 0.0, "mean_absolute_difference_in_changes_between_members_as_percent_of_their_mean_size": 0.0}}}, {"quantity": "the top's height over the separated reactants, with the site neutral, any molecule in the gas and any carrier at the band edge of GaN, in eV", "methods_and_checks": [{"for": ["HF"], "about": "Plane-wave PAW DFT, with waves that fade out about a cutoff of 510 eV and end at 561, the one k-point (¼, ¼, ¼) and 0.01 eV of Gaussian smearing. A learned potential proposed each route, and r²SCAN and HSE06 each relaxed its ends and its elastic band, unless a member's note says otherwise. The other hybrids are single points on HSE06's path, and the other functionals on r²SCAN's. Each member has its own lowest route, so the partner atoms can differ, as well as what the series changes. A route has a start and an end. Each is this route's own local minimum, with the reactants or the products side by side, and their lowest form can lie well under it. A site alone was relaxed once from the clean stack's structure, with no search for lower forms. Against 10 measured activation energies of H₂'s reaction with dangling bonds and of the H's loss, with zero-point terms, HSE06 was 0.35 eV off on average (16% of their size). That missed our marks, but beat predicting no change between like cases. The others' mean misses were: HISS 0.36 eV (17%), r²SCAN 0.39 eV (18%). At the Si and Ge of a channel, its barriers counted from H₂ in the gas were on average 0.33 eV too low (21%), and its energies to free an H atom 0.48 eV too high (18%). Some of the measured barriers count from H₂ dissolved in the oxide, which could move that first error by 0.1 eV (6%) either way. Those are all in Si, SiGe, SiC or SiO₂, and no other material's, passivant's or step's energy was checked."}, {"for": ["H₂"], "about": "Plane-wave PAW DFT, with waves that fade out about a cutoff of 510 eV and end at 561, the one k-point (¼, ¼, ¼) and 0.01 eV of Gaussian smearing. A learned potential proposed each route, and r²SCAN and HSE06 each relaxed its ends and its elastic band, unless a member's note says otherwise. The other hybrids are single points on HSE06's path, and the other functionals on r²SCAN's. Each member has its own lowest route, so the partner atoms can differ, as well as what the series changes. A route has a start and an end. Each is this route's own local minimum, with the reactants or the products side by side, and their lowest form can lie well under it. Against 10 measured activation energies of H₂'s reaction with dangling bonds and of the H's loss, with zero-point terms, HSE06 was 0.35 eV off on average (16% of their size). That missed our marks, but beat predicting no change between like cases. The others' mean misses were: HISS 0.36 eV (17%), r²SCAN 0.39 eV (18%). At the Si and Ge of a channel, its barriers counted from H₂ in the gas were on average 0.33 eV too low (21%), and its energies to free an H atom 0.48 eV too high (18%). Some of the measured barriers count from H₂ dissolved in the oxide, which could move that first error by 0.1 eV (6%) either way. Those are all in Si, SiGe, SiC or SiO₂, and no other material's, passivant's or step's energy was checked."}], "members": [{"member": "HF", "HSE06": 1.98, "HISS": 2.03, "r²SCAN": 1.71, "r²SCAN+rVV10": 1.52, "RPBE": 2.29}, {"member": "H₂"}]}]}